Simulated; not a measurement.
{"formula": "CaC6", "space_group": "P6_3/mmc", "property": "orbital make-up of the electronic states", "method": {"name": "r²SCAN, with Löwdin's projections of the states", "program": "our DFT code", "known_error": "In our tests on 61 crystals, our DFT code and VASP agreed within 0.05 eV on a centre and 1 point on a share nine times in ten, but another choice of orbitals often changes a share by 10 to 60% of itself, and typically moves a centre by 0.1 eV, or by 0.3 for an early metal's d and 0.7 for a metal's p."}, "notes": ["Our DFT code projects the states on free atoms' orbitals, made orthogonal by Löwdin's method, and our own script averages over energy, so counts and shares are approximate.", "A shell's centre is the mean energy of the middle 80% of its filled states, over all its element's atoms, and its marks are the means around their 10% and 90% points. Its count includes its share of the bonds, so a formally empty shell has one too.", "Energies are from the Fermi level, and states are counted down to −17 eV. A shell may have gaps between its marks, so its centre is a mean and needn't be a level. Weight in a distant band can pull a mark far out, and the centre too.", "Densities of states are of both spins, and are converged to about 5%, except beside narrow peaks and in dips. Those at the Fermi level are averaged over about 0.1 eV, so beside a steep edge they take in its tail.", "The rest of the states lies in shells that aren't named, such as most elements' outer s, or in no orbital, as between the atoms. Most metals' empty p shells aren't projected on, so their neighbours' counts and shares take in part of that weight.", "The empty d shell of Ca is projected on for the shares, and not for the counts.", "The d shell of Ca is wide enough to take in part of the neighbours' states, so its weight at the Fermi level can be too high."], "structure": {"cell": {"a": 4.33, "c": 8.908}, "sites": [["Ca", "2c", "1/3", "2/3", 0.25], ["C", "12i", 0.3333, 0, 0]], "relaxed_in": "r²SCAN", "starting_structure": "a calculated one from the Open Quantum Materials Database"}, "values": {"filled_shells": {"C 2p": {"electrons_per_atom": 3.0, "centre_eV": -7.91, "lower_mark_eV": -13.4, "upper_mark_eV": -3.0}}, "states_at_the_fermi_level_per_eV_per_atom": 0.21, "mean_states_per_eV_per_atom_in_ranges_from_the_fermi_level": {"−1.5 to 0 eV": 0.18, "−0.3 to 0 eV": 0.2, "0 to 0.3 eV": 0.19, "0 to 1.5 eV": 0.2}, "shares_at_the_fermi_level_percent": {"C 2p": 59, "Ca 3d": 24, "the rest": 17}, "states_at_the_fermi_level_per_eV_per_atom_of_its_element": {"Ca 3d": 0.36, "C 2p": 0.14}}, "ground_state": {"method": "r²SCAN", "program": "our DFT code", "energy_above_hull_meV_per_atom": 36, "magnetic_order": "none"}, "notes_on_the_results": {"notes": ["Within 1.5 eV of the Fermi level the density of states, per eV and atom and averaged over about 0.1 eV, is highest (0.24) at +1.45 eV. Within 1.5 eV of the Fermi level it is lowest (0.079) at the lower end of that range."]}, "run_times": {"this_property": ["Our DFT code, r²SCAN single point with density of states, 2 runs (14 atoms, 400 k-points, 2,592-point k-mesh for the density of states): 8 s each on 16 vCPUs (AMD EPYC).", "Of these, the runs added for the analysis of the shells (methods run: r²SCAN) used 2.1 vCPU-minutes.", "Of these, the runs added for the analysis of the Fermi level (methods run: r²SCAN) used 2.1 vCPU-minutes.", "A calculation may also rest on runs that weren't added for it."]}}